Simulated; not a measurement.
{"formula": "Ag2Al2SnS6", "space_group": "C2/m", "property": "phonon spectrum", "method": {"name": "harmonic phonons by finite displacements in r²SCAN", "program": "Our DFT code for the forces and phonopy 4.13 for the interpolation, with our own scripts for the force constants and sums", "known_error": "In our tests of r²SCAN, 11 of 136 crystals with a measured structure had an imaginary mode, and in 7 crystals whose lowest mode was at 20i to 73i cm⁻¹, VASP's lay within 9 cm⁻¹ of it."}, "notes": ["The LO–TO splitting is from Born charges and ε∞ found by perturbation theory in our DFT code with r²SCAN.", "The optical frequencies at Γ are without the shift of the longitudinal modes.", "The zone's boundary is listed only where a wave doubles the cell.", "A negative frequency is an imaginary one.", "Wavevectors q are in the reciprocal axes of the conventional cell. After ≡ comes the shortest equivalent one.", "The values leave out spin–orbit coupling.", "The remaining notes are on the crystal's structure and ground state.", "r²SCAN puts Cu's and Ag's filled d levels too high, so such a compound's gap is typically 0.6 to 1.1 eV too narrow, and can close."], "caution": "Some of these results are doubtful; see the notes after them.", "structure": {"cell": {"a": 6.224, "b": 10.714, "c": 7.359, "beta": 98.78}, "sites": [["Ag", "4g", 0, 0.1765, 0], ["Al", "4h", 0, 0.3422, 0.5], ["Sn", "2c", 0, 0, 0.5], ["S", "4i", 0.3753, 0, 0.6885], ["S", "8j", 0.1399, 0.1767, 0.3166]], "relaxed_in": "r²SCAN", "starting_structure": "a calculated one from the Alexandria database"}, "values": {"has_imaginary_modes": null, "highest_frequency_cm-1": 453, "optical_frequencies_at_gamma_cm-1": [25, 38, 45, 53, 102, 122, 151, 161, 182, 194, 205, 209, 239, 261, 271, 273, 274, 275, 283, 289, 295, 300, 305, 306, 352, 357, 360, 388, 389, 430], "highest_longitudinal_frequency_at_gamma_cm-1": 453, "frequencies_at_zone_boundary_cm-1": {"q = (0, 0, 1/2)": [-1, 8, 30, 30, 39, 43, 93, 111, 127, 134, 159, 184, 197, 198, 212, 243, 245, 269, 272, 272, 272, 277, 293, 295, 299, 300, 317, 351, 355, 370, 377, 400, 451], "q = (1, 0, 0) ≡ (0, 1, 0)": [23, 36, 37, 43, 58, 63, 98, 113, 130, 139, 153, 181, 186, 204, 220, 227, 237, 254, 264, 278, 279, 280, 295, 314, 314, 321, 351, 355, 366, 381, 387, 387, 396], "q = (1/2, 1/2, 0)": [28, 31, 38, 42, 59, 90, 103, 113, 128, 143, 149, 177, 188, 203, 216, 223, 239, 247, 263, 266, 282, 286, 295, 306, 322, 331, 337, 369, 369, 375, 380, 396, 401], "q = (1/2, 1/2, 1/2)": [28, 33, 38, 42, 89, 91, 101, 111, 116, 143, 148, 173, 185, 199, 221, 223, 241, 244, 261, 270, 283, 283, 295, 306, 323, 333, 333, 363, 365, 370, 381, 395, 395], "q = (1, 0, 1/2) ≡ (0, 1, 1/2)": [31, 34, 38, 40, 79, 104, 106, 120, 130, 130, 146, 177, 187, 200, 218, 221, 234, 256, 265, 271, 276, 282, 283, 314, 318, 326, 343, 362, 368, 377, 380, 393, 397]}, "dispersion_cm-1": {"(ζ, 0, 0)": {"ζ = 0": [0, 0, 0, 25, 38, 45, 53, 102, 122, 154, 161, 182, 194, 205, 212, 239, 261, 271, 273, 274, 275, 283, 289, 295, 305, 306, 347, 352, 357, 388, 389, 407, 431], "ζ = 1/2*": [28, 31, 37, 42, 62, 94, 94, 108, 111, 145, 164, 177, 180, 209, 212, 233, 242, 244, 267, 271, 277, 284, 304, 307, 311, 327, 330, 367, 377, 377, 381, 389, 407], "ζ = 1": [23, 36, 37, 43, 58, 63, 98, 113, 130, 139, 153, 181, 186, 204, 220, 227, 237, 254, 264, 278, 279, 280, 295, 314, 314, 321, 351, 355, 366, 381, 387, 387, 396]}, "(0, ζ, 0)": {"ζ = 0": [0, 0, 0, 25, 38, 45, 53, 101, 122, 151, 161, 189, 194, 205, 209, 239, 261, 273, 274, 275, 276, 283, 294, 295, 301, 305, 352, 354, 360, 388, 389, 394, 430], "ζ = 5/12*": [-19, 24, 31, 36, 41, 59, 85, 99, 126, 146, 163, 169, 196, 209, 212, 238, 245, 258, 262, 280, 280, 291, 292, 299, 306, 322, 352, 353, 361, 386, 391, 393, 413], "ζ = 1/2*": [-16, 24, 33, 36, 42, 65, 96, 97, 128, 144, 163, 163, 193, 212, 214, 236, 241, 257, 262, 278, 280, 291, 293, 299, 309, 326, 351, 353, 361, 385, 392, 392, 407], "ζ = 1": [23, 36, 37, 43, 58, 63, 98, 113, 130, 139, 153, 181, 186, 204, 220, 227, 237, 254, 264, 278, 279, 280, 295, 314, 314, 321, 351, 355, 366, 381, 387, 387, 396]}, "(0, 0, ζ)": {"ζ = 0": [0, 0, 0, 25, 38, 46, 53, 102, 122, 152, 161, 182, 194, 205, 210, 239, 261, 271, 274, 274, 275, 283, 289, 295, 301, 305, 306, 352, 357, 360, 388, 389, 453], "ζ = 1/4*": [3, 6, 27, 34, 43, 48, 67, 105, 117, 149, 160, 183, 196, 204, 210, 239, 256, 270, 270, 273, 276, 278, 292, 295, 300, 302, 312, 351, 357, 362, 385, 394, 452], "ζ = 1/2": [-1, 8, 30, 30, 39, 43, 93, 111, 127, 134, 159, 184, 197, 198, 212, 243, 245, 269, 272, 272, 272, 277, 293, 295, 299, 300, 317, 351, 355, 370, 377, 400, 451]}}, "density_of_states": {"bin_width_cm-1": 25, "percent_of_modes": [1, 12, 2, 5, 5, 5, 4, 4, 7, 5, 9, 10, 8, 4, 8, 8, 2, 0, 0], "percent_imaginary": "<0.1"}, "mean_frequency_cm-1": null, "zero_point_energy_meV_per_atom": null, "vibrational_entropy_J_per_K_mol_atoms": null, "isochoric_heat_capacity_J_per_K_mol_atoms": null}, "ground_state": {"method": "r²SCAN", "program": "our DFT code", "energy_above_hull_meV_per_atom": 69, "magnetic_order": "none"}, "notes_on_the_results": {"notes": ["The force constants are from frozen waves at 6 distinct wavevectors, on a superlattice that is at least 12 Å across. One more wave was calculated, where the interpolation was imaginary.", "It isn't settled whether any mode is imaginary. The lowest calculated mode is 1i cm⁻¹ at q = (0, 0, 1/2). That mode's stiffness is within the calculation's noise of zero. It has 51% of its kinetic energy on S, 33% on Sn and 16% on Al, and moves the atoms mostly along a.", "The sums over the modes don't count as values, since they need every mode to be real, which is in doubt. With every imaginary mode taken as a real one of the same size, the sums over the zone give a mean frequency of 223 cm⁻¹, a zero-point energy of 41.5 meV per atom, and at 298 K an entropy of 30.3 and a heat capacity of 22.2 J/(K·mol of atoms).", "The dispersion's lines are in the reciprocal axes of the conventional cell, and run from Γ up to the wave that doubles the primitive cell. A point with * is interpolated, which is least sure for the lowest branches, and can make a real mode imaginary. At ζ = 0 the longitudinal modes have their shift for that direction. A mode with * that lies below the lowest calculated one may be the interpolation's own error. Here the interpolation may well make the lowest modes too soft."]}, "run_times": {"this_property": ["Our DFT code, r²SCAN single point, 2 runs (11 atoms): 15 s (100 k-points) and 21 s (128 k-points) on 4 vCPUs (AMD EPYC).", "Our DFT code, r²SCAN single point, 99 runs: from 9 s (11 atoms, 128 k-points) to 61 s (22 atoms, 64 k-points) on 16 vCPUs, summing to 38 min.", "Our DFT code, r²SCAN DFPT permittivity and Born charges with their ground state (11 atoms, 63 k-points, further k-points of its own for the field's response): 20 s on 16 vCPUs (AMD EPYC).", "phonopy, phonon spectrum and thermal properties from given force constants (11 atoms): 7 s on 4 vCPUs (Intel Xeon).", "phonopy, phonon density of states from given force constants (11 atoms): 4 s on 4 vCPUs (Intel Xeon).", "phonopy, phonon dispersion from given force constants (11 atoms): 2 s on 4 vCPUs (Intel Xeon).", "Together these used 10 vCPU-hours."]}}